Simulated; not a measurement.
{"formula": "NaYMnWO6", "space_group": "P2_1", "property": "electric field gradients and quadrupole couplings", "method": {"name": "r²SCAN+U (U = 1.7 eV on Mn and 3 eV on W)", "program": "dft", "known_error": "In our tests on 74 crystals, none a known magnet or with a U, 83 quadrupole couplings lay typically 10% from the measured ones, but small ones can be far off, and in four salts with nearly degenerate d orbitals Fe's Mössbauer splittings were mostly 1.6 to 3 times too large."}, "notes": ["The gradients are for atoms at rest. Vzz is the tensor's principal value of largest size. A coupling is the size of eQVzz/h, for the isotope's tabulated quadrupole moment Q (Stone, IAEA, INDC(NDS)-0833, 2021). A site's number counts its element's sites in the structure's order.", "Spin–orbit coupling is left out, which can move the gradients at and beside W. In our tests it moved some heavy elements' by next to nothing, and Bi's in Bi₂Se₃ by over half.", "We haven't compared a gradient at W with measurement, so the known error doesn't cover it.", "The gradients are those of the magnetic state, whose order, uneven filling of the orbitals or slight distortion can give a site a gradient or an asymmetry that the structure's symmetry forbids. Where it makes a site's atoms differ, the largest is given. An NQR line leaves out the hyperfine field of that order, which would split it.", "The remaining notes are on the crystal's structure and ground state.", "In our tests on oxides of divalent Mn or Ni, the gap in r²SCAN with a U was mostly too narrow, by up to 1.8 eV.", "With spin–orbit coupling a gap in r²SCAN+U is usually too narrow, so it needn't be nearer the real one than the gap without.", "r²SCAN+U can choose the wrong magnetic order, or give one to a crystal that really has none."], "caution": "Some of these results are doubtful; see the notes after them.", "values": {"sites": {"Na": {"Vzz_1e21_V_per_m2": -0.71, "asymmetry": 0.88, "Vzz_axis": "at 38° to its shortest bond (to O)", "isotope": "23Na", "quadrupole_coupling_size_MHz": 1.77, "highest_NQR_line_MHz": 0.995}, "Y": {"Vzz_1e21_V_per_m2": -5.63, "asymmetry": 0.43}, "Mn": {"Vzz_1e21_V_per_m2": 1.0, "asymmetry": 0.79, "isotope": "55Mn", "quadrupole_coupling_size_MHz": 7.95, "highest_NQR_line_MHz": 2.18}, "W": {"Vzz_1e21_V_per_m2": 6.65, "asymmetry": 0.96}, "O1": {"Vzz_1e21_V_per_m2": 3.92, "asymmetry": 0.39, "isotope": "17O", "quadrupole_coupling_size_MHz": 2.42, "highest_NQR_line_MHz": 0.707}, "O2": {"Vzz_1e21_V_per_m2": 3.18, "asymmetry": 0.42, "isotope": "17O", "quadrupole_coupling_size_MHz": 1.97, "highest_NQR_line_MHz": 0.573}, "O3": {"Vzz_1e21_V_per_m2": 1.66, "asymmetry": 0.42, "isotope": "17O", "quadrupole_coupling_size_MHz": 1.02, "highest_NQR_line_MHz": 0.298}, "O4": {"Vzz_1e21_V_per_m2": 3.14, "asymmetry": 0.3, "isotope": "17O", "quadrupole_coupling_size_MHz": 1.94, "highest_NQR_line_MHz": 0.573}, "O5": {"Vzz_1e21_V_per_m2": 2.94, "asymmetry": 0.54, "isotope": "17O", "quadrupole_coupling_size_MHz": 1.82, "highest_NQR_line_MHz": 0.519}, "O6": {"Vzz_1e21_V_per_m2": 1.94, "asymmetry": 0.23, "isotope": "17O", "quadrupole_coupling_size_MHz": 1.2, "highest_NQR_line_MHz": 0.356}}}, "structure": {"cell": {"a": 5.393, "b": 5.586, "c": 7.897, "beta": 90.22}, "sites": [["Na", "2a", 0.2483, 0, 0.499], ["Y", "2a", 0.234, 0.1001, 0.9989], ["Mn", "2a", 0.2519, 0.545, 0.7432], ["W", "2a", 0.263, 0.5346, 0.2594], ["O", "2a", 0.0306, 0.8428, 0.8193], ["O", "2a", 0.0689, 0.808, 0.1792], ["O", "2a", 0.1694, 0.5729, 0.48], ["O", "2a", 0.3637, 0.4923, 0.0066], ["O", "2a", 0.4092, 0.2303, 0.2844], ["O", "2a", 0.4395, 0.1994, 0.724]], "relaxed_in": "r²SCAN+U (U = 1.7 eV on Mn and 3 eV on W)", "starting_structure": "a calculated one from the Materials Project"}, "ground_state": {"method": "r²SCAN+U", "program": "dft", "energy_above_hull_meV_per_atom": 0, "magnetic_order": "antiferromagnetic"}, "notes_on_the_results": {"notes": ["Where the asymmetry is near 1, Vzz's sign and axis say little.", "The remaining notes are on the crystal's structure and ground state.", "The ground state's band edges weren't searched for again with spin–orbit coupling, so its gap with that may be too wide."]}, "run_times": {"this_property": ["r²SCAN+U single point with electric field gradients (40 atoms, 96 k-points, spin-polarised): 76 s on 16 vCPUs (AMD EPYC)."]}}